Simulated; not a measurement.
{"formula": "RhPt2Cu", "space_group": "P4/mmm", "property": "orbital make-up of the electronic states", "method": {"name": "r²SCAN, with Löwdin's projections of the states", "program": "our DFT code", "known_error": "In our tests on 61 crystals, our DFT code and VASP agreed within 0.05 eV on a centre and 1 point on a share nine times in ten, but another choice of orbitals often changes a share by 10 to 60% of itself, and typically moves a centre by 0.1 eV, or by 0.3 for an early metal's d and 0.7 for a metal's p."}, "notes": ["Our DFT code projects the states on free atoms' orbitals, made orthogonal by Löwdin's method, and our own script averages over energy, so counts and shares are approximate.", "A shell's centre is the mean energy of the middle 80% of its filled states, over all its element's atoms, and its marks are the means around their 10% and 90% points. Its count includes its share of the bonds, so a formally empty shell has one too.", "Energies are from the Fermi level, and states are counted down to −12 eV. A shell may have gaps between its marks, so its centre is a mean and needn't be a level. Weight in a distant band can pull a mark far out, and the centre too.", "Densities of states are of both spins, and are converged to about 5%, except beside narrow peaks and in dips. Those at the Fermi level are averaged over about 0.1 eV, so beside a steep edge they take in its tail.", "The rest of the states lies in shells that aren't named, such as most elements' outer s, or in no orbital, as between the atoms. Most metals' empty p shells aren't projected on, so their neighbours' counts and shares take in part of that weight.", "These states are calculated without spin–orbit coupling, which would split Pt 5d."], "structure": {"cell": {"a": 3.829, "c": 3.831}, "sites": [["Rh", "1a", 0, 0, 0], ["Pt", "2e", 0, 0.5, 0.5], ["Cu", "1c", 0.5, 0.5, 0]], "relaxed_in": "r²SCAN", "starting_structure": "a calculated one from the Alexandria database"}, "values": {"filled_shells": {"Rh 4d": {"electrons_per_atom": 8.3, "centre_eV": -2.38, "lower_mark_eV": -5.5, "upper_mark_eV": -0.4}, "Pt 5d": {"electrons_per_atom": 8.9, "centre_eV": -3.59, "lower_mark_eV": -5.9, "upper_mark_eV": -0.8}, "Cu 3d": {"electrons_per_atom": 9.7, "centre_eV": -2.42, "lower_mark_eV": -4.3, "upper_mark_eV": -0.9}}, "states_at_the_fermi_level_per_eV_per_atom": 0.79, "mean_states_per_eV_per_atom_in_ranges_from_the_fermi_level": {"−1.5 to 0 eV": 1.47, "−0.3 to 0 eV": 0.99, "0 to 0.3 eV": 0.74, "0 to 1.5 eV": 0.6}, "shares_at_the_fermi_level_percent": {"Pt 5d": 40, "Rh 4d": 38, "Cu 3d": 9, "the rest": 13}, "states_at_the_fermi_level_per_eV_per_atom_of_its_element": {"Rh 4d": 1.21, "Pt 5d": 0.63, "Cu 3d": 0.28}}, "ground_state": {"method": "r²SCAN", "program": "our DFT code", "energy_above_hull_meV_per_atom": 40, "magnetic_order": "none"}, "notes_on_the_results": {"notes": ["Within 1.5 eV of the Fermi level the density of states, per eV and atom and averaged over about 0.1 eV, is highest (2.18) at −0.70 eV. It stays above half of that from −1.28 to −0.18 eV. Within 1.5 eV of the Fermi level it is lowest (0.20) at the upper end of that range.", "The remaining notes are on the crystal's structure and ground state.", "The crystal lies 40 meV per atom above another structure of this formula, one from Alexandria in space group Cmmm."]}, "run_times": {"this_property": ["Our DFT code, r²SCAN single point with density of states (4 atoms, 9×9×9 k-mesh, 17×17×17 k-mesh for the density of states): 36 s on 4 vCPUs (Intel Xeon)."]}}